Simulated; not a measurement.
{"formula": "Ca8NiAu2", "space_group": "C2/m", "property": "optical response and colour of a metal", "method": {"name": "r²SCAN", "program": "dft", "known_error": "In our tests on 21 metals, its reflectance near 633 nm missed the measured one by 4 percentage points in the median, but by 19 to 28 in copper, TiN and AuAl₂, and in an earlier test by 38 in VN."}, "notes": ["The spectrum is that of independent particles, without local fields or spin–orbit coupling. The free electrons' damping isn't calculated, but taken as 0.1 eV. The transitions between bands are smeared by 0.1 eV, and their lifetimes, which would smooth peaks and dips, are left out.", "A reflectance is a flat surface's at normal incidence, and the colour is that of its mirror reflection in daylight. They and ε are means over polarisations. The film is free-standing and has that mean ε, and the sunlight is AM1.5G. The sphere is far smaller than the wavelength, and a value for a range is a mean over photon energy.", "The lowest plasmon is taken as the first energy at which ε₁ rises through zero with an ε₂ under 2, or under 5 if that zero is sharp. The strongest peak of energy loss can lie far higher."], "structure": {"cell": {"a": 18.508, "b": 4.035, "c": 9.627, "beta": 98.17}, "sites": [["Ca", "4i", 0.0985, 0, 0.5665], ["Ca", "4i", 0.1558, 0, 0.9849], ["Ca", "4i", 0.2885, 0, 0.6733], ["Ca", "4i", 0.4947, 0, 0.8056], ["Ni", "2a", 0, 0, 0], ["Au", "4i", 0.3173, 0, 0.2395]], "relaxed_in": "r²SCAN", "starting_structure": "a calculated one from the Alexandria database"}, "values": {"unscreened_plasma_energy_of_free_electrons_eV": 2.77, "least_unscreened_plasma_energy_over_polarisations_eV": 2.36, "polarisation_of_plasmon_and_onset": "in the direction in which the crystal conducts best", "lowest_plasmon_eV": 4.1, "interband_onset_eV": null, "width_of_clear_window_above_plasmon_eV": 0.0, "reflectance_percent": {"450 nm": 63, "550 nm": 67, "633 nm": 69, "650 nm": 69}, "permittivity_at_633_nm": {"ε1": -9.8, "ε2": 8.7}, "interband_ε2": {"0.5 eV": 69, "0.75 eV": 43, "1 eV": 27, "1.25 eV": 19, "1.5 eV": 15, "2 eV": 8.0, "3 eV": 2.6, "5 eV": 3.2}, "plasmonic_quality_−ε1/ε2_at_633_nm": 1.1, "colour_CIELAB": {"L*": 86, "a*": 0, "b*": 4, "C*": 4}, "sunlight_absorbed_by_an_opaque_piece_percent": 32, "daylight_through_a_10_nm_film_percent": 49, "width_of_hyperbolic_range_eV": 0.0, "absorption_of_a_small_sphere_in_water_um2_per_um3": {"400 to 700 nm": 54, "700 to 1350 nm": 6.4}, "mean_interband_ε2_from_800_to_2500_nm": 31}, "ground_state": {"method": "r²SCAN", "program": "dft", "energy_above_hull_meV_per_atom": 75, "magnetic_order": "none"}, "notes_on_the_results": {"notes": ["The free electrons' plasma energy is 2.77 eV (3.2 at 26° from c, 2.7 at 18° from a and 2.4 along b). The plasmon is given for light polarised in the direction in which the crystal conducts best. With the transitions between bands, the lowest plasmon lies at 4.10 eV, where that polarisation's ε₁ rises through zero and ε₂, with the free electrons' part, is 1.9.", "Up to 8 eV, the mean ε₂ of the transitions between bands has a local peak of 3.9 at 6.0 eV. For light polarised in the direction in which the crystal conducts best, the ε₂ of the transitions between bands is already over 1 at 0.3 eV, the lowest energy that is looked at, so no onset is given. It is over 1 at the plasmon, so no clear window, in which it would stay under 1, opens there.", "At 633 nm, depending on the polarisation, the reflectance runs from 68 to 72%, a contrast of 4 points.", "Between 0.5 and 5 eV, a small sphere of it in water absorbs with its most prominent peak at 3.12 eV, where its cross-section for each volume is 134 μm² per μm³ and ε is −3.0 + 2.2i for the polarisation that absorbs most. The sphere's plasmon needs ε₁ near −3.5 and a small ε₂.", "From 4.05 eV to 4.22 eV, ε₁ is negative for one polarisation and positive for another, and that is the widest of several such stretches. But to count as hyperbolic it has to be larger in size than ε₂ in both, and no such range is 0.05 eV wide. Within that stretch it comes nearest at 4.15 eV, where ε is −0.22 + 1.6i at 30° from c and 0.25 + 1.9i at 38° from a."]}, "run_times": {"this_property": ["r²SCAN single point with independent-particle optics (11 atoms, 192 k-points, 96-point k-mesh for the optics, 209 bands, k·p interpolation between the k-points): 54 s on 16 vCPUs (Intel Xeon)."]}}